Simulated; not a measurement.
{"formula": "NaCuZrTeSe2", "space_group": "Cmcm", "property": "plasma frequency and Fermi velocity", "method": {"name": "r²SCAN", "program": "The DFT code and BoltzTraP2 26.3.1", "known_error": "In our tests on 28 metals, its plasma frequencies missed the measured ones by 13% in the median and were mostly too high, most of all in the magnets Fe and FeSn, at 1.7 and 2.6 times the measured."}, "notes": ["BoltzTraP2 interpolated the bands from 339 irreducible k-points. The sums over the Fermi surface are at 300 K, without spin–orbit coupling. The plasma frequency is Drude's, unscreened. All electrons are taken to have one mean free path λ, which isn't calculated. Correlations that make electrons heavier are left out.", "The remaining notes are on the crystal's structure and ground state.", "r²SCAN puts Cu's and Ag's filled d levels too high, so such a compound's gap is typically 0.6 to 1.1 eV too narrow, and can close."], "caution": "Some of these results are doubtful; see the notes after them.", "values": {"plasma_frequency_eV": 0.41, "rms_fermi_velocity_1e5_m_per_s": 2.08, "resistivity_times_mean_free_path_1e-16_ohm_m2": 714, "lowest_plasma_frequency_eV": 0.09, "highest_plasma_frequency_eV": 0.63, "resistivity_times_mean_free_path_along_best_axis_1e-16_ohm_m2": 311, "resistivity_times_mean_free_path_along_worst_axis_1e-16_ohm_m2": null}, "structure": {"cell": {"a": 3.901, "b": 14.154, "c": 10.562}, "sites": [["Na", "4c", 0, 0.2184, 0.25], ["Cu", "4c", 0, 0.5238, 0.25], ["Zr", "4a", 0, 0, 0], ["Te", "4c", 0, 0.9039, 0.25], ["Se", "8f", 0, 0.3763, 0.5662]], "relaxed_in": "r²SCAN", "starting_structure": "a calculated one from the Open Quantum Materials Database"}, "ground_state": {"method": "r²SCAN", "program": "dft", "energy_above_hull_meV_per_atom": 18, "magnetic_order": "none"}, "notes_on_the_results": {"notes": ["The plasma frequency is 0.63 eV along a, 0.30 along c and 0.09 along b, with a root mean square of 0.41. On their own k-mesh, these sums have 0.035 states per eV and atom at the Fermi level.", "The resistivity times λ is 311 × 10⁻¹⁶ Ω m² along a, 1200 along c and 7400 along b, with a harmonic mean of 714. A product of over 999 isn't given as a value, since it is only rough, and the k-mesh's noise can make it far too low.", "A plasma frequency under 0.2 eV may be mostly the k-mesh's noise.", "In this method it has few carriers, whose number rests on a slight overlap of the bands, so these figures are only rough.", "The remaining notes are on the crystal's structure and ground state.", "Spin–orbit coupling takes the ground state's density of states at the Fermi level from 0.05 to 0.07 per eV per atom."]}, "run_times": {"this_property": ["r²SCAN single point with band energies, 5 runs (12 atoms, 160 k-points): from 18 s (bands at 66 k-points) to 44 s (bands at 320 k-points) on 16 vCPUs (Intel Xeon), summing to 2.7 min.", "BoltzTraP2, band interpolation and Boltzmann transport, 3 runs (12 atoms, 4 bands): from 2 s (66 irreducible k-points) to 2 s (339 irreducible k-points) on 4 vCPUs (AMD EPYC), summing to 6 s.", "Together these used 44 vCPU-minutes."]}}